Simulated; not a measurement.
{"formula": "Cr2PaNpO8", "space_group": "C2", "property": "effective masses", "method": {"name": "r²SCAN+U without spin–orbit coupling or phonons, as the bare bands' conductivity masses, averaged over each edge's carriers at 300 K", "program": "The DFT code and BoltzTraP2 26.3.1", "known_error": "We have no test on magnets or on bands as narrow as its electrons', whose masses depend strongly on the functional and the U, and whose real carriers often hop as small polarons."}, "notes": ["A carrier's mass is the harmonic mean over directions.", "The distance to the next band is the least at one k-point, among the states within 0.1 eV of the edge.", "A density-of-states mass is that of one band with both spins which would hold as many carriers.", "The moments are held in their order, which a real crystal may have lost at 300 K. Another order, even of nearly the same energy, can halve or double a heavy mass.", "Values are capped at 50 mₑ. A heavier mass is only rough, and the interpolation's noise can make it far too light.", "These masses can depend strongly on the U, and with the same U two codes differed by a quarter in one of our tests. Real carriers in such a crystal may hop as small polarons, which are left out.", "In reality an actinide's 5f bands are much changed by spin–orbit coupling and by correlation, which are left out, so the figures for any edge that is made of them are only a rough guide.", "Coordinates of k are in the reciprocal axes of the conventional cell.", "The remaining notes are on the crystal's structure and ground state.", "Few compounds of Pa have been made, so a missing competing phase is likelier than usual.", "A partly filled 5f shell has several states in r²SCAN, and a calculation can end in one that is up to 0.1 eV per atom above the lowest, with another gap and another ranking of the magnetic orders. An order of the 5f electrons can distort a crystal far more here than it really does: in our tests it strained a cubic one by 3.5%.", "The ground state's moments on neptunium are the spins alone, without the orbital moments that spin–orbit coupling brings. The real moments on neptunium, and their order, may be quite different, or they may vanish.", "r²SCAN puts the filled 5f levels of neptunium too high and the empty ones too low, so the real gap may be much wider than r²SCAN's, as it was by 1.5 to 2 eV in our tests of three dioxides.", "With spin–orbit coupling a gap in r²SCAN+U is usually too narrow, so it needn't be nearer the real one than the gap without.", "r²SCAN+U can choose the wrong magnetic order, or give one to a crystal that really has none."], "caution": "Some of these results are doubtful; see the notes after them.", "values": {"electron_mass_mₑ": 34, "electron_masses_by_direction_mₑ": {"at 13° from c": 16, "along b": "over 50", "at 13° from the normal to the bc plane": "over 50"}, "electron_density_of_states_mass_mₑ": 13, "effective_density_of_conduction_states_at_300_K_per_cm3": 1.2e+21, "conduction_bottom_at": "zone-boundary point k = (0, 0, 0.5)", "distance_to_the_next_conduction_band_of_its_spin_eV": 0.09, "distance_to_the_conduction_bottom_of_the_other_spin_eV": 0.57, "hole_mass_mₑ": 2.9, "hole_masses_by_direction_mₑ": {"at 9° from the normal to the ab plane": 2.2, "at 9° from a": 2.9, "along b": 4.0}, "hole_density_of_states_mass_mₑ": 1.7, "effective_density_of_valence_states_at_300_K_per_cm3": 5.4e+19, "valence_top_at": "zone-boundary point k = (1, 0, −0.5)", "distance_to_the_next_valence_band_of_its_spin_eV": 0.18, "distance_to_the_valence_top_of_the_other_spin_eV": 0.27}, "structure": {"cell": {"a": 6.567, "b": 10.92, "c": 4.992, "beta": 127.73}, "sites": [["Cr", "2a", 0, 0, 0], ["Cr", "2b", 0, 0.8526, 0.5], ["Pa", "2a", 0, 0.5456, 0], ["Np", "2b", 0, 0.2705, 0.5], ["O", "4c", 0.166, 0.1276, 0.9116], ["O", "4c", 0.1669, 0.7277, 0.4086], ["O", "4c", 0.2398, 0.966, 0.4899], ["O", "4c", 0.2477, 0.8889, 0.9926]], "relaxed_in": "r²SCAN+U (U = 1 eV on Cr)", "starting_structure": "a calculated one from the Alexandria database"}, "ground_state": {"method": "r²SCAN+U", "program": "dft", "energy_above_hull_meV_per_atom": 60, "magnetic_order": "ferrimagnetic", "kind_of_order_is_decided_in_this_method": false}, "notes_on_the_results": {"notes": ["Electrons, whose edge lies at the zone-boundary point k = (0, 0, 0.5): 16.1 mₑ at 13° from c, 60 along b and 98 at 13° from the normal to the bc plane, with a harmonic mean of 33.6. Their density-of-states mass, that of one band with both spins which would hold as many carriers as all their valleys do, is 13.1 mₑ. At the edge's own wavevector, the next band of its spin lies 0.13 eV higher. Among the states within 0.1 eV of the edge, that vertical distance falls to about 0.09 eV. The other spin's edge lies about 0.57 eV higher.", "The gap of these bands, 1.21 eV, is well under HSE06's, 2.92, so their edges may be other states than the real ones, or have other shapes.", "The remaining notes are on the crystal's structure and ground state.", "The crystal's relaxation moved far from the starting structure.", "The crystal's relaxation began in space group I-4 with 12 atoms in the primitive cell, and didn't keep that symmetry.", "The magnetic order is undecided, since the lowest states are too close to rank with confidence.", "The gap depends on the order: in r²SCAN+U and on the same k-points, another state, with opposed spins and no net moment, has a gap that is 0.09 eV wider.", "Against the structure on which the magnetic orders were first compared, the lowest one's relaxation strains the crystal by up to 6.0% and shifts atoms by up to 0.51 Å."]}, "run_times": {"this_property": ["r²SCAN+U single point with band energies, 4 runs (12 atoms, 288 k-points, spin-polarised): from 1.7 min (bands at 320 k-points) to 3.6 min (bands at 243 k-points) on 16 vCPUs (Intel Xeon), summing to 12 min.", "BoltzTraP2, band interpolation and Boltzmann transport (12 atoms, 8 bands, 415 irreducible k-points): 6 s on 4 vCPUs (AMD EPYC).", "Together these used 3.1 vCPU-hours."]}}